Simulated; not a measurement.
{"material": "HfO2 with Sc on 6.25% of the cation sites and compensating vacancies on 1.56% of the O sites, as a (001) film at 0% biaxial strain", "series": ["Fluorite oxides with 2 Sc on cation sites and 1 anion vacancy, in a cell of 32 formula units, as a (001) film at 0% strain: the host changes", "HfO2 with 2 X on cation sites and 1 anion vacancy, in a cell of 32 formula units, as a (001) film at 0% strain: the element X changes", "HfO2 with 2n Sc on cation sites and n anion vacancies, in a cell of 32 formula units, as a (001) film at 0% strain: the number n changes", "HfO2 with 2 Sc on cation sites and 1 anion vacancy, in a cell of 32 formula units, as a (001) film: the strain changes"], "method": "Plane-wave PAW DFT in our DFT code, with static nuclei, in a neutral periodic cell of 32 formula units, Hf30Sc2O63. Structures were searched with the learned potential PET-MAD, which also proposed the steps, and relaxed on r²SCAN+rVV10's forces at the k-point (¼, ¼, ¼). Values in r²SCAN, PBEsol and LDA are each relaxed again in that functional, on its own lattice, and HSE06's are single points on the r²SCAN+rVV10 structures. Energies, gaps and charges are taken on four k-points that include Γ, after a search for lower electronic states, which also tries spin in the main method, and in the others if the gap is narrow. A gap is between the last filled and the first empty level there, a defect's included. The smooth cutoff is centred at 570 eV, or 510 eV in HSE06. The film is a bulk cell with no surfaces, whose plane is held at this strain from the same composition's stress-free polar phase (positive is tensile). It can stretch and shear out of that plane. The polar phase's long axis is a, its polar and spacer layers alternate along b, and its polar axis is c. Space groups are those of the pure oxides. The starting state was tested for a plateau by relaxing its atoms further, towards 0.001 eV/Å, and then its cell if they moved, and any fall of over 0.5 meV per formula unit was kept. The reversed states and any minimum on a route weren't tested so. The cations are in one fixed quasi-random arrangement. Coordinations are Hoppe's effective ones, with their weighted bond lengths. The dopants' and vacancies' sites aren't searched again in the reversed state, so it can differ in energy. Uniform reversal is a climbing elastic band on which the rows of anions along c are held in step, as is the ions' net shift along a and b. The atoms are otherwise free. A barrier is its top over the starting state. That top wasn't tested for a second unstable direction, so a lower way may lie beside it. The polarisation is half the charge that a reversal moves along c, by Berry phases. Those phases, and the images' and the reversed state's energies, are at (¼, ¼, ¼). The steepest slope is the field along c at which the band's own path would run downhill throughout. Nothing is relaxed in a field, so it only estimates the intrinsic coercive field. Real films switch by nuclei and moving walls, at lower fields. The free path holds no atoms, and its barrier depends on the cell's size. It was searched with PET-MAD, on which its way between the saddles rests. The other methods have only the saddle that is highest in the main one.", "known_errors": ["The checks against measurements give mean differences, for r²SCAN+rVV10 unless another method is named. Our marks were set beforehand. A value's is in brackets, and changes between compositions or stresses have to be within 50% of their size, with 80% going the right way.", "The polarisation by the tetragonal route, against spontaneous ones inferred from Y-doped HfO2 films: 12% off on 3 values (mark 20%). This met our marks.", "That polarisation, against √3 times the remanent one of (111) HfO2 films with Ce, Y or Zr: 2.1 times as large on 5 values (mark 20%); the changes are 46% off; 2 of 2 go the right way. This missed our marks. A remanent value counts only the part of a film that is polar and switches.", "The steepest slope of a uniform reversal's energy against its polarisation, on the route where it's least, against the coercive fields along c of (111) HfO2 films with Ce, Y or Zr: 7.7 times as large on 5 values (mark 50%). This missed our marks. Films switch by nuclei and moving walls.", "Barriers have no measured values. Other dopants weren't checked, nor the effects of vacancies or strain.", "VASP's r²SCAN+rVV10 differs by 4% on 22 barriers (of 74 meV per formula unit on average).", "In undoped crystals, on 24 barriers (of 106 meV per formula unit on average), the differences from the RPA are 5% for r²SCAN+rVV10, 7% for r²SCAN, 5% for PBEsol, 9% for LDA and 12% for HSE06.", "The free path is searched twice, the second time harder, and the lower sound one is kept. ", "Our DFT code warns that the Berry phases' mesh is coarse, but 2×2×4 k-points changed 15 polarisations by 0.3% at most.", "Another quasi-random arrangement of the dopants changed 48 uniform barriers by 11% on average, and 37 meV per formula unit at most."], "doubts": ["Some of these results are doubtful; see the notes after them."], "starting_state": {"r²SCAN+rVV10": {"a_b_c_A": [5.224, 5.019, 5.055], "angles_deg": [89.8, 89.8, 90.0], "volume_per_cation_site_A3": 33.14, "by_element": {"Sc": {"coordination": 6.2, "bond_A": 2.136, "bader_charge_e": 2.12}, "Hf": {"coordination": 6.7, "bond_A": 2.128, "bader_charge_e": 2.73}, "O": {"coordination": 3.4, "bond_A": 2.128, "bader_charge_e": -1.37}}, "mean_anion_shifts_from_fluorite_A": {"tetragonal_along_a": 0.34, "polar_along_c": 0.273, "antipolar_along_c": 0.274}, "mean_stress_in_the_plane_GPa": 0.1}, "gap_eV": {"r²SCAN+rVV10": 3.89, "HSE06": 5.06}}, "uniform_reversal": {"by the tetragonal structure": {"motion": "The threefold oxygens go back through their fluorite sites, and the same layers end polar.", "barrier_meV_per_formula_unit": {"r²SCAN+rVV10": 70.4, "r²SCAN": 70.8, "PBEsol": 66.4, "LDA": 64.4, "HSE06": 66.5}, "polarisation_uC_per_cm2": {"r²SCAN+rVV10": 50.3, "r²SCAN": 48.7, "PBEsol": 50.8, "LDA": 53.0}, "steepest_slope_as_a_field_there_and_back_MV_per_cm": {"r²SCAN+rVV10": [15.9, 15.2], "r²SCAN": [15.6, 14.8], "PBEsol": [15.2, 14.5], "LDA": [15.1, 14.6]}, "reversed_state's_energy_meV_per_formula_unit": {"r²SCAN+rVV10": 5.8, "r²SCAN": 6.0, "PBEsol": 5.4, "LDA": 5.3}, "r²SCAN+rVV10": {"band": "It began as a straight one by the undistorted tetragonal structure, since a band by way of the relaxed tetragonal minimum was higher.", "anions'_mean_travel_against_the_cations_A": 0.543, "effective_charge_of_an_anion_over_that_travel_e": -1.95, "images": {"charge_switched_uC_per_cm2": [0.0, 6.2, 12.6, 19.5, 27.2, 35.7, 50.2, 66.0, 72.8, 80.6, 87.8, 94.4, 100.6], "energy_meV_per_formula_unit": [0.0, 8.1, 27.6, 49.2, 63.9, 68.2, 66.3, 70.3, 67.5, 54.6, 33.6, 14.1, 5.8], "largest_force_left_eV_per_A": 0.03}}, "top": {"r²SCAN+rVV10": {"a_b_c_A": [5.224, 5.019, 5.054], "angles_deg": [90.3, 90.2, 90.0], "volume_per_cation_site_A3": 33.12, "by_element": {"Sc": {"coordination": 6.0, "bond_A": 2.129, "bader_charge_e": 2.12}, "Hf": {"coordination": 6.4, "bond_A": 2.126, "bader_charge_e": 2.73}, "O": {"coordination": 3.2, "bond_A": 2.126, "bader_charge_e": -1.37}}, "mean_anion_shifts_from_fluorite_A": {"tetragonal_along_a": 0.279, "polar_along_c": -0.078, "antipolar_along_c": -0.061}, "mean_stress_in_the_plane_GPa": 0.3}, "gap_eV": {"r²SCAN+rVV10": 4.52, "HSE06": 5.67}}}, "with the layers changing roles": {"motion": "The spacer layers turn polar as the polar ones turn into spacers. Halfway is the Pbcn structure, or the tetragonal one where the antipolar shift vanishes.", "barrier_meV_per_formula_unit": {"r²SCAN+rVV10": 70.2, "LDA": 66.1, "HSE06": 64.9}, "polarisation_uC_per_cm2": {"r²SCAN+rVV10": 50.4, "r²SCAN": 48.4, "PBEsol": 50.5, "LDA": 52.8}, "steepest_slope_as_a_field_there_and_back_MV_per_cm": {"r²SCAN+rVV10": [15.7, 13.6], "LDA": [15.1, 13.3]}, "reversed_state's_energy_meV_per_formula_unit": {"r²SCAN+rVV10": 11.9, "r²SCAN": 11.8, "PBEsol": 12.7, "LDA": 13.8}, "no_field": "In r²SCAN and PBEsol the band takes another way, or is too irregular for one.", "antipolar_shift_near_halfway_A": {"r²SCAN+rVV10": 0.02, "r²SCAN": 0.01, "PBEsol": 0.02, "LDA": 0.01}, "r²SCAN+rVV10": {"anions'_mean_travel_against_the_cations_A": 0.544, "effective_charge_of_an_anion_over_that_travel_e": -1.95, "images": {"charge_switched_uC_per_cm2": [0.0, 6.3, 12.6, 19.5, 27.3, 36.4, 45.5, 55.0, 55.8, 73.9, 84.3, 92.9, 100.8], "energy_meV_per_formula_unit": [0.0, 8.4, 27.6, 48.7, 63.6, 68.0, 66.8, 68.5, 70.1, 65.7, 46.1, 22.6, 11.9], "largest_force_left_eV_per_A": 0.06}}, "top": {"r²SCAN+rVV10": {"a_b_c_A": [5.224, 5.019, 5.06], "angles_deg": [90.3, 92.6, 90.0], "volume_per_cation_site_A3": 33.13, "by_element": {"Sc": {"coordination": 6.0, "bond_A": 2.132, "bader_charge_e": 2.12}, "Hf": {"coordination": 6.4, "bond_A": 2.124, "bader_charge_e": 2.73}, "O": {"coordination": 3.2, "bond_A": 2.124, "bader_charge_e": -1.37}}, "mean_anion_shifts_from_fluorite_A": {"tetragonal_along_a": 0.28, "polar_along_c": -0.026, "antipolar_along_c": 0.07}, "mean_stress_in_the_plane_GPa": -0.6}, "gap_eV": {"r²SCAN+rVV10": 4.48, "HSE06": 5.65}}}, "across the cation planes": {"motion": "The threefold oxygens go on through a plane of cations, by the Pbcm structure. That moves charge the opposite way to the other two routes.", "barrier_meV_per_formula_unit": {"r²SCAN+rVV10": 168.4, "r²SCAN": 179.5, "PBEsol": 167.8, "LDA": 164.8, "HSE06": 194.9}, "polarisation_uC_per_cm2": {"r²SCAN+rVV10": 67.5, "r²SCAN": 68.6, "PBEsol": 67.2, "LDA": 67.0}, "steepest_slope_as_a_field_there_and_back_MV_per_cm": {"r²SCAN+rVV10": [18.6, 18.4], "r²SCAN": [19.1, 19.1], "PBEsol": [18.6, 18.6], "LDA": [19.8, 19.8]}, "reversed_state's_energy_meV_per_formula_unit": {"r²SCAN+rVV10": 1.8, "r²SCAN": 1.9, "PBEsol": 1.8, "LDA": 1.7}, "r²SCAN+rVV10": {"anions'_mean_travel_against_the_cations_A": 0.699, "effective_charge_of_an_anion_over_that_travel_e": -2.03, "images": {"charge_switched_uC_per_cm2": [0.0, 7.7, 18.4, 32.2, 49.3, 68.1, 86.3, 102.8, 116.7, 127.3, 135.1], "energy_meV_per_formula_unit": [0.0, 10.6, 47.1, 98.3, 147.0, 168.4, 147.7, 98.2, 45.9, 11.9, 1.8], "largest_force_left_eV_per_A": 0.04}}, "top": {"r²SCAN+rVV10": {"a_b_c_A": [5.224, 5.019, 4.953], "angles_deg": [90.1, 89.9, 90.0], "volume_per_cation_site_A3": 32.47, "by_element": {"Sc": {"coordination": 5.4, "bond_A": 2.084, "bader_charge_e": 2.1}, "Hf": {"coordination": 6.2, "bond_A": 2.113, "bader_charge_e": 2.72}, "O": {"coordination": 3.1, "bond_A": 2.1, "bader_charge_e": -1.36}}, "mean_anion_shifts_from_fluorite_A": {"tetragonal_along_a": 0.351, "polar_along_c": 0.613, "antipolar_along_c": 0.613}, "mean_stress_in_the_plane_GPa": 0.2}, "gap_eV": {"r²SCAN+rVV10": 3.84, "HSE06": 4.91}}}}, "easiest_uniform_route": {"r²SCAN+rVV10": "with the layers changing roles or by the tetragonal structure (within 2 meV)", "LDA": "by the tetragonal structure or with the layers changing roles (within 2 meV)", "HSE06": "with the layers changing roles or by the tetragonal structure (within 2 meV)"}, "lowest_free_path_found": {"search": "PET-MAD relaxed 14 paths, towards 3 reversed states. The one that was kept, by its r²SCAN+rVV10 top, began as the route across the cation planes, taken by single rows of oxygen. It has 6 high summits in PET-MAD, of which r²SCAN+rVV10 refined 1.", "barrier_meV_per_formula_unit": {"r²SCAN+rVV10": 33.2, "r²SCAN": 32.6, "PBEsol": 30.2, "LDA": 32.7, "HSE06": 34.4}, "PET-MAD": {"deepest_well_on_the_way_under_both_polar_states_meV_per_formula_unit": 52}, "r²SCAN+rVV10": {"barrier_eV_per_cell": 1.06, "barrier_over_the_lowest_uniform_one": 0.47, "rows_of_oxygen_at_the_top": {"under a fifth of the way": 0, "on their way": 3, "over four fifths of the way": 5}}, "top": {"r²SCAN+rVV10": {"a_b_c_A": [5.224, 5.019, 5.073], "angles_deg": [92.8, 90.2, 90.0], "volume_per_cation_site_A3": 33.21, "by_element": {"Sc": {"coordination": 6.3, "bond_A": 2.137, "bader_charge_e": 2.12}, "Hf": {"coordination": 6.6, "bond_A": 2.125, "bader_charge_e": 2.72}, "O": {"coordination": 3.4, "bond_A": 2.123, "bader_charge_e": -1.36}}, "mean_anion_shifts_from_fluorite_A": {"tetragonal_along_a": 0.283, "polar_along_c": 0.861, "antipolar_along_c": 0.857}, "mean_stress_in_the_plane_GPa": 0.3}, "gap_eV": {"r²SCAN+rVV10": 4.12, "HSE06": 5.3}}}, "changes": {"from": "HfO2 with Sc on 6.25% of the cation sites and compensating vacancies on 1.56% of the O sites, stress-free", "the barrier to uniform reversal by the tetragonal structure, in meV per formula unit": {"r²SCAN+rVV10": 3.9, "r²SCAN": 3.4, "PBEsol": 4.0, "LDA": 5.1, "HSE06": 3.8, "methods_agree_on_the_sign": "yes"}, "the barrier to uniform reversal with the layers changing roles, in meV per formula unit": "Not compared, as the two cases' bands pass by different structures halfway.", "the barrier to uniform reversal across the cation planes, in meV per formula unit": {"r²SCAN+rVV10": 2.1, "r²SCAN": 2.0, "PBEsol": 1.8, "LDA": 2.2, "HSE06": 1.1, "methods_agree_on_the_sign": "too close to tell"}, "the barrier on the lowest free path found, in meV per formula unit": {"r²SCAN+rVV10": -20.2, "r²SCAN": -25.3, "PBEsol": -21.9, "LDA": -18.2, "methods_agree_on_the_sign": "yes"}, "the polarisation that reverses by the tetragonal structure, in μC/cm²": {"r²SCAN+rVV10": 0.0, "r²SCAN": 0.0, "PBEsol": 0.1, "LDA": 0.0, "methods_agree_on_the_sign": "too close to tell"}, "the polarisation that reverses across the cation planes, in μC/cm²": {"r²SCAN+rVV10": 0.0, "r²SCAN": 0.1, "PBEsol": 0.0, "LDA": 0.0, "methods_agree_on_the_sign": "too close to tell"}}, "r²SCAN+rVV10_structure_at_the_top_with_the_layers_changing_roles": {"cell_A": [[10.448, 0.0, 0.0], [0.0, 10.037, 0.0], [-0.466, -0.051, 10.109]], "fractional_positions": {"Sc": "0.0043 0.9998 0.0236; 0.2359 0.5057 0.2845", "Hf": "0.0082 0.0052 0.5160; 0.9975 0.2540 0.2682; 0.9937 0.2567 0.7718; 0.0086 0.5029 0.0196; 0.0075 0.5023 0.5149; 0.9939 0.7541 0.2686; 0.9949 0.7569 0.7723; 0.2429 0.9912 0.2759; 0.2406 0.9899 0.7729; 0.2362 0.2318 0.0071; 0.2580 0.2442 0.5150; 0.2409 0.4968 0.7729; 0.2506 0.7459 0.0243; 0.2600 0.7446 0.5185; 0.5008 0.0165 0.0197; 0.5075 0.0041 0.5228; 0.5094 0.2497 0.2771; 0.4902 0.2644 0.7772; 0.5098 0.5193 0.0100; 0.5034 0.5053 0.5139; 0.4979 0.7559 0.2701; 0.4911 0.7639 0.7745; 0.7462 0.9937 0.2700; 0.7474 0.9902 0.7724; 0.7580 0.2429 0.0127; 0.7586 0.2401 0.5182; 0.7422 0.4964 0.2680; 0.7466 0.4933 0.7669; 0.7599 0.7467 0.0108; 0.7581 0.7421 0.5171", "O": "0.1544 0.1133 0.1383; 0.1037 0.1238 0.3857; 0.1628 0.1208 0.6338; 0.1016 0.1228 0.8879; 0.1123 0.3661 0.1437; 0.1463 0.3753 0.4036; 0.0933 0.3782 0.6514; 0.1424 0.3736 0.8948; 0.1524 0.6170 0.1341; 0.1017 0.6249 0.3869; 0.1608 0.6220 0.6352; 0.0996 0.6188 0.8850; 0.0990 0.8680 0.1506; 0.1497 0.8758 0.4034; 0.0946 0.8778 0.6510; 0.1463 0.8688 0.8971; 0.3997 0.1645 0.1279; 0.3561 0.1252 0.3871; 0.4152 0.1372 0.6353; 0.3480 0.1289 0.8822; 0.3965 0.3782 0.3778; 0.3444 0.3796 0.6489; 0.3891 0.3792 0.9163; 0.4014 0.6246 0.1362; 0.3536 0.6297 0.3899; 0.4130 0.6343 0.6351; 0.3514 0.6337 0.8848; 0.3463 0.8813 0.1483; 0.4011 0.8749 0.3997; 0.3476 0.8797 0.6494; 0.3955 0.8834 0.9012; 0.6520 0.1342 0.1427; 0.6064 0.1169 0.3903; 0.6639 0.1130 0.6336; 0.5983 0.1316 0.8895; 0.5758 0.3912 0.1515; 0.6521 0.3691 0.3942; 0.5921 0.3707 0.6444; 0.6441 0.3817 0.8972; 0.6544 0.6333 0.1365; 0.6000 0.6187 0.3834; 0.6608 0.6122 0.6282; 0.6062 0.6332 0.8825; 0.5884 0.8917 0.1545; 0.6517 0.8694 0.3966; 0.5974 0.8708 0.6498; 0.6440 0.8834 0.9045; 0.9018 0.1305 0.1359; 0.8550 0.1250 0.3878; 0.9120 0.1288 0.6353; 0.8482 0.1295 0.8817; 0.8444 0.3770 0.1463; 0.8994 0.3744 0.3956; 0.8453 0.3714 0.6492; 0.8958 0.3742 0.9001; 0.9046 0.6278 0.1333; 0.8504 0.6255 0.3841; 0.9102 0.6281 0.6346; 0.8525 0.6249 0.8841; 0.8434 0.8717 0.1506; 0.9006 0.8744 0.3988; 0.8462 0.8720 0.6496; 0.8939 0.8733 0.8987"}}, "notes_on_the_results": {"doubts": ["In r²SCAN the band with the layers changing roles settled on another way than in r²SCAN+rVV10, so its top (69.7 meV per formula unit) isn't counted as this route's barrier.", "In PBEsol the band with the layers changing roles settled on another way than in r²SCAN+rVV10, so its top (65.3 meV per formula unit) isn't counted as this route's barrier.", "In PET-MAD the free path passes through a structure 52 meV per formula unit below both polar states. The barrier that is given counts from the start, and the climb out of that structure is larger."]}, "run_times": ["tighter r²SCAN+rVV10 relaxations of the phases in our DFT code, 7 runs (95 atoms): 63 to 169 s each on 8 vCPUs (AMD EPYC, Intel Xeon).", "one route's r²SCAN+rVV10 relaxations and elastic bands in our DFT code, with starts and steps from PET-MAD, 4 runs (95 atoms): 768 to 2,244 s each on 8 vCPUs (AMD EPYC, Intel Xeon).", "a search for paths with PET-MAD, and its r²SCAN+rVV10 saddles in our DFT code, 2 runs (95 atoms): 1,883 to 2,125 s each on 16 vCPUs (AMD EPYC, Intel Xeon).", "r²SCAN+rVV10 single points in our DFT code, with a search for lower electronic states and Bader charges (95 atoms): 2,107 s on 8 vCPUs (AMD EPYC).", "the phases, bands and saddle relaxed again in r²SCAN, in our DFT code, with steps from PET-MAD (95 atoms): 3,104 s on 8 vCPUs (Intel Xeon).", "tighter r²SCAN relaxations of the phases in our DFT code (95 atoms): 498 s on 8 vCPUs (Intel Xeon).", "r²SCAN single points in our DFT code, with a search for lower electronic states (95 atoms): 1,287 s on 8 vCPUs (Intel Xeon).", "the phases, bands and saddle relaxed again in PBEsol, in our DFT code, with steps from PET-MAD (95 atoms): 2,338 s on 8 vCPUs (AMD EPYC).", "tighter PBEsol relaxations of the phases in our DFT code (95 atoms): 489 s on 8 vCPUs (Intel Xeon).", "PBEsol single points in our DFT code, with a search for lower electronic states (95 atoms): 199 s on 8 vCPUs (AMD EPYC).", "the phases, bands and saddle relaxed again in LDA, in our DFT code, with steps from PET-MAD (95 atoms): 3,992 s on 8 vCPUs (Intel Xeon).", "tighter LDA relaxations of the phases in our DFT code (95 atoms): 877 s on 8 vCPUs (Intel Xeon).", "LDA single points in our DFT code, with a search for lower electronic states (95 atoms): 178 s on 8 vCPUs (AMD EPYC).", "HSE06 single points in our DFT code, with a search for lower electronic states (95 atoms): 85 s on one H100.", "r²SCAN+rVV10 single points in our DFT code, with a search for lower electronic states and Berry phases (95 atoms): 2,990 s on 8 vCPUs (AMD EPYC).", "r²SCAN single points in our DFT code, with a search for lower electronic states and Berry phases (95 atoms): 6,468 s on 8 vCPUs (Intel Xeon).", "PBEsol single points in our DFT code, with a search for lower electronic states and Berry phases (95 atoms): 1,340 s on 8 vCPUs (Intel Xeon).", "LDA single points in our DFT code, with a search for lower electronic states and Berry phases (95 atoms): 1,714 s on 8 vCPUs (Intel Xeon)."]}